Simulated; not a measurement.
{"formula": "La12SnSi6", "space_group": "Im-3", "property": "Mössbauer parameters", "of": {"nucleus": "119Sn"}, "method": {"name": "r²SCAN", "program": "dft", "known_error": "In our tests its isomer shifts missed 27 measured ones by 0.12 mm/s on average, and its splittings were typically a quarter off, and too large for tin(II)."}, "notes": ["The parameters are for atoms at rest. Velocities are for the γ ray of 23.87 keV.", "The isomer shift is against CaSnO₃ or SnO₂, from the density at the nucleus by a straight line that is fitted to the measured shifts of 27 sites. How well it ranks similar crystals hasn't been tested.", "The values leave out spin–orbit coupling."], "values": {"sites": {"Sn": {"isomer_shift_mm_per_s": 1.78, "quadrupole_splitting_mm_per_s": 0}}}, "structure": {"cell": {"a": 10.53}, "sites": [["La", "24g", 0, 0.1895, 0.298], ["Sn", "2a", 0, 0, 0], ["Si", "12e", 0.1112, 0, 0.5]], "relaxed_in": "r²SCAN", "starting_structure": "a calculated one from the Alexandria database"}, "ground_state": {"method": "r²SCAN", "program": "dft", "energy_above_hull_meV_per_atom": 53, "magnetic_order": "none"}, "notes_on_the_results": {"notes": ["By Löwdin's projections, Sn's valence shell holds 1.45 s and 3.33 p electrons. These counts move charge from anions to cations, so they compare only between sites with like neighbours, and to about 0.03 electron. In a few test crystals an s electron was worth about +3.6 mm/s of shift, and a p electron −0.4."]}, "run_times": {"this_property": ["r²SCAN single point with electric field gradients, 2 runs (19 atoms): 10 s (6×6×6 k-mesh) and 16 s (7×7×7 k-mesh) on 16 vCPUs (AMD EPYC).", "r²SCAN single point (19 atoms, 6×6×6 k-mesh): 17 s on 16 vCPUs (AMD EPYC).", "Together these used 11 vCPU-minutes."]}}